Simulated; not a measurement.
{"conductor": "OsAl (CsCl type)", "space_group": "Pm-3m (221)", "shape": "a free-standing (110) film", "atoms_in_the_bare_cut's_repeat": "Al11Os11", "nominal_thickness_nm_at_r²SCAN's_lattice": 2.33, "series": ["The (110) films of OsAl (CsCl type)"], "about": "The ballistic conductance counts the channels that are open along the current, with the atoms at rest. It's the most that this perfect periodic structure could pass, with ideal contacts, and isn't a resistivity: a real line conducts far less once it's longer than a mean free path, and roughness can scatter its surface's states most.", "method": "Plane-wave PAW DFT in VASP, in r²SCAN, PBEsol, RPBE and PBEsol+SOC, at 450 eV, with the datasets Al and Os, about 15 Å of vacuum and no dipole correction. The structure is r²SCAN's, and in PBEsol and RPBE it's scaled evenly to that method's own bulk volume, without being relaxed again. PBEsol+SOC adds spin–orbit coupling to PBEsol's converged potential, without further self-consistency. The self-consistent run, which gives the work function, has a Gaussian smearing of 0.06 eV, and k-points that span 60 Å or more. In its fixed potential we took the bands and their slopes at 165 k-points in r²SCAN. Our own script then continued each level linearly across its cell of that mesh, found the chemical potential at 300 K, and averaged the number of open channels over the electrons' energies. The bulk's values are calculated likewise, along the same direction. The nominal thickness is that of a layer that holds the conductor's atoms at the bulk's mean volume for an atom. The excess energy is at 0 K, over as much of the bulk crystal as its atoms make. 1 fΩ m² is 10⁻¹⁵ Ω m², and one quantum is 77.5 µS.", "structure_found_by": "It's a flat cut through the crystal. It keeps r²SCAN's bulk lattice along its plane, in the shortest repeat. PBEsol relaxed all its atoms, both as cut and from a shaken start with no symmetry. The shaken one ended no lower, to within 7 meV, so r²SCAN then relaxed the other. Longer repeats and other packings weren't searched, so it needn't be the lowest form, and a real film might reconstruct or break up. r²SCAN's relaxation has 0.1 eV of smearing, and k-points that span 40 Å or more. With those it also tried a start with parallel moments and one with mixed signs. No moment of 0.1 μB stayed that lowers the cell by 3 meV, so the final runs start with no spin.", "tests": "Our sums gave free electrons' exact conductance within 1% in one, two and three dimensions, but they can miscount at a node or a small gap, usually upwards, unless the mesh there is very fine. Several metals' bulk conductances are within about 1% of those that a second code, our DFT code, gave by another method, and CoSi's and CuAl2's within 3%. A finer mesh moved most tested bulks' by at most about 1%. In seven films, of Cu, Ru, Mo, NiAl, MoP, CoSi and NbAs, a cutoff of 600 eV, 5 Å more vacuum, denser k-points or a finer mesh for the bands moved r²SCAN's conductance by at most 1.1%, its excess energy by 0.4% and its work function by 0.03 eV (0.7%). ", "lab_check": "The conductance hasn't been checked against measurements. The work functions missed our check, on 24 clean faces of ten elements, in films of 1.5 nm or more, against Derry, Kern and Worth's recommended values (as arXiv:1902.07811 quotes them). On average r²SCAN's were 0.28 eV (5.9%) off, PBEsol's 0.20 eV (4.2%) and RPBE's 0.41 eV (8.7%), mostly too low, where our mark was 5%. Their changes between faces were 38 to 43% off, against a mark of 35%, though about 89% had the right sign.", "results": {"r²SCAN": {"ballistic_conductance_along": {"[001]": {"in_quanta_of_2e2_over_h_per_nm_of_width": 34.8, "per_area_of_the_cross_section_per_fOhm_m2": 1.16, "the_bulk's_per_fOhm_m2": 1.26, "over_the_bulk's": 0.92, "quanta_with_the_chemical_potential_shifted_by_eV": {"-0.2": 35.7, "-0.1": 35.1, "+0.1": 33.1, "+0.2": 31.0}, "conductivity_over_the_bulk's_if_all_states_had_one_lifetime": 0.75}, "[1-10]": {"in_quanta_of_2e2_over_h_per_nm_of_width": 28.4, "per_area_of_the_cross_section_per_fOhm_m2": 0.944, "the_bulk's_per_fOhm_m2": 1.36, "over_the_bulk's": 0.695, "quanta_with_the_chemical_potential_shifted_by_eV": {"-0.2": 29.5, "-0.1": 29.0, "+0.1": 28.1, "+0.2": 26.3}, "conductivity_over_the_bulk's_if_all_states_had_one_lifetime": 0.529}}, "density_of_states_at_the_chemical_potential_per_eV_and_atom_of_the_conductor": 0.71, "the_bulk's_density_of_states": 0.623, "work_function_eV": 4.88, "excess_energy_eV_per_atom": 0.191, "excess_energy_per_nominal_surface_J_m2": 2.64}, "PBEsol": {"lengths_scaled_by": 0.9991, "ballistic_conductance_along": {"[001]": {"in_quanta_of_2e2_over_h_per_nm_of_width": 35.2, "per_area_of_the_cross_section_per_fOhm_m2": 1.17, "the_bulk's_per_fOhm_m2": 1.27, "over_the_bulk's": 0.926, "quanta_with_the_chemical_potential_shifted_by_eV": {"-0.2": 35.3, "-0.1": 35.2, "+0.1": 33.5, "+0.2": 30.4}, "conductivity_over_the_bulk's_if_all_states_had_one_lifetime": 0.756}, "[1-10]": {"in_quanta_of_2e2_over_h_per_nm_of_width": 28.3, "per_area_of_the_cross_section_per_fOhm_m2": 0.94, "the_bulk's_per_fOhm_m2": 1.37, "over_the_bulk's": 0.686, "quanta_with_the_chemical_potential_shifted_by_eV": {"-0.2": 29.2, "-0.1": 28.7, "+0.1": 27.9, "+0.2": 26.0}, "conductivity_over_the_bulk's_if_all_states_had_one_lifetime": 0.505}}, "density_of_states_at_the_chemical_potential_per_eV_and_atom_of_the_conductor": 0.768, "the_bulk's_density_of_states": 0.643, "work_function_eV": 4.97, "excess_energy_eV_per_atom": 0.195, "excess_energy_per_nominal_surface_J_m2": 2.71}, "RPBE": {"lengths_scaled_by": 1.0117, "ballistic_conductance_along": {"[001]": {"in_quanta_of_2e2_over_h_per_nm_of_width": 34.6, "per_area_of_the_cross_section_per_fOhm_m2": 1.14, "the_bulk's_per_fOhm_m2": 1.23, "over_the_bulk's": 0.923, "quanta_with_the_chemical_potential_shifted_by_eV": {"-0.2": 35.0, "-0.1": 34.6, "+0.1": 32.6, "+0.2": 29.9}, "conductivity_over_the_bulk's_if_all_states_had_one_lifetime": 0.755}, "[1-10]": {"in_quanta_of_2e2_over_h_per_nm_of_width": 27.7, "per_area_of_the_cross_section_per_fOhm_m2": 0.909, "the_bulk's_per_fOhm_m2": 1.33, "over_the_bulk's": 0.682, "quanta_with_the_chemical_potential_shifted_by_eV": {"-0.2": 28.9, "-0.1": 28.4, "+0.1": 27.5, "+0.2": 25.4}, "conductivity_over_the_bulk's_if_all_states_had_one_lifetime": 0.508}}, "density_of_states_at_the_chemical_potential_per_eV_and_atom_of_the_conductor": 0.8, "the_bulk's_density_of_states": 0.683, "work_function_eV": 4.73, "excess_energy_eV_per_atom": 0.165, "excess_energy_per_nominal_surface_J_m2": 2.24}, "PBEsol+SOC": {"lengths_scaled_by": 0.9991, "ballistic_conductance_along": {"[001]": {"in_quanta_of_2e2_over_h_per_nm_of_width": 32.3, "per_area_of_the_cross_section_per_fOhm_m2": 1.08, "the_bulk's_per_fOhm_m2": 1.21, "over_the_bulk's": 0.888, "quanta_with_the_chemical_potential_shifted_by_eV": {"-0.2": 32.5, "-0.1": 32.2, "+0.1": 30.5, "+0.2": 28.0}, "conductivity_over_the_bulk's_if_all_states_had_one_lifetime": 0.688}, "[1-10]": {"in_quanta_of_2e2_over_h_per_nm_of_width": 25.4, "per_area_of_the_cross_section_per_fOhm_m2": 0.845, "the_bulk's_per_fOhm_m2": 1.25, "over_the_bulk's": 0.676, "quanta_with_the_chemical_potential_shifted_by_eV": {"-0.2": 26.3, "-0.1": 25.4, "+0.1": 24.1, "+0.2": 23.1}, "conductivity_over_the_bulk's_if_all_states_had_one_lifetime": 0.519}}, "density_of_states_at_the_chemical_potential_per_eV_and_atom_of_the_conductor": 0.715, "the_bulk's_density_of_states": 0.63}}, "agreement_on_the_conductance_per_area": {"[001]": {"range_across_methods_as_percent_of_their_mean": 8, "it_is": "below the bulk's in every method"}, "[1-10]": {"range_across_methods_as_percent_of_their_mean": 11, "it_is": "below the bulk's in every method"}}, "inside_the_film": {"about": "In r²SCAN. The shares of the conductance along [001] weigh each state by its projections on the atoms' spheres, which favour d orbitals.", "layers": 11, "spacings_of_the_top_layers_in_the_bulk_and_here_A": [[2.12, 2.118], [2.12, 2.106], [2.12, 2.121]], "percent_of_the_conductance_by_layer_from_the_top": [["AlOs", 10.9], ["AlOs", 9.4], ["AlOs", 7.7], ["AlOs", 8.7], ["AlOs", 8.8], ["AlOs", 8.8], ["AlOs", 8.8], ["AlOs", 8.7], ["AlOs", 7.7], ["AlOs", 9.4], ["AlOs", 10.9]]}, "structure_in_r²SCAN": {"repeat_A": [[2.9976, 0.0, 0.0], [0.0, 4.2392, 0.0]], "currents'_directions": {"[001]": [1.0, 0.0, 0.0], "[1-10]": [0.0, 1.0, 0.0]}, "atoms_A": [["Os", 1.499, 2.12, 7.534], ["Al", 0.0, 0.0, 7.495], ["Os", 1.499, 0.0, 9.642], ["Al", 0.0, 2.12, 9.622], ["Os", 1.499, 2.12, 11.729], ["Al", 0.0, 0.0, 11.746], ["Os", 1.499, 0.0, 13.861], ["Al", 0.0, 2.12, 13.857], ["Os", 1.499, 2.12, 15.978], ["Al", 0.0, 0.0, 15.982], ["Os", 1.499, 0.0, 18.1], ["Al", 0.0, 2.12, 18.1], ["Os", 1.499, 2.12, 20.222], ["Al", 0.0, 0.0, 20.218], ["Os", 1.499, 0.0, 22.339], ["Al", 0.0, 2.12, 22.343], ["Os", 1.499, 2.12, 24.471], ["Al", 0.0, 0.0, 24.454], ["Os", 1.499, 0.0, 26.558], ["Al", 0.0, 2.12, 26.578], ["Os", 1.499, 2.12, 28.666], ["Al", 0.0, 0.0, 28.705]]}, "run_times": ["r²SCAN relaxation of a bulk crystal, in VASP (2 atoms): 13 s on 16 vCPUs (AMD EPYC).", "r²SCAN bands of a bulk crystal, in VASP (2 atoms): 427 s on 16 vCPUs (AMD EPYC).", "PBEsol relaxation of a bulk crystal, in VASP, 2 runs (2 atoms): 7 to 10 s each on 16 vCPUs (AMD EPYC, Intel Xeon).", "PBEsol bands of a bulk crystal, in VASP (2 atoms): 176 s on 16 vCPUs (AMD EPYC).", "RPBE relaxation of a bulk crystal, in VASP, 2 runs (2 atoms): 8 to 12 s each on 16 vCPUs (AMD EPYC).", "RPBE bands of a bulk crystal, in VASP (2 atoms): 134 s on 16 vCPUs (Intel Xeon).", "PBEsol bands with spin–orbit coupling of a bulk crystal, in VASP (2 atoms): 697 s on 16 vCPUs (AMD EPYC).", "PBEsol relaxation of a film, in VASP, 2 runs (22 atoms): 586 to 1,629 s each on 16 vCPUs (AMD EPYC).", "r²SCAN relaxation of a film, in VASP (22 atoms): 1,839 s on 16 vCPUs (AMD EPYC).", "r²SCAN single point of a film, in VASP, 2 runs (22 atoms): 1,946 to 3,611 s each on 16 vCPUs (AMD EPYC, Intel Xeon).", "r²SCAN bands of a film, in VASP (22 atoms): 3,499 s on 16 vCPUs (AMD EPYC).", "r²SCAN single point of a bulk crystal, in VASP (2 atoms): 202 s on 16 vCPUs (AMD EPYC).", "PBEsol bands of a film, in VASP (22 atoms): 1,291 s on 16 vCPUs (AMD EPYC).", "PBEsol single point of a bulk crystal, in VASP (2 atoms): 40 s on 16 vCPUs (Intel Xeon).", "RPBE bands of a film, in VASP (22 atoms): 1,457 s on 16 vCPUs (Intel Xeon).", "RPBE single point of a bulk crystal, in VASP (2 atoms): 67 s on 16 vCPUs (Intel Xeon).", "PBEsol bands with spin–orbit coupling of a film, in VASP (22 atoms): 5,206 s on 16 vCPUs (Intel Xeon)."]}